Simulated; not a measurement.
{"formula": "Mg2ZnO3", "space_group": "P-3m1", "property": "point defect", "of": {"defect": "Cl on O's site", "site": ["O", "2d", "1/3", "2/3", 0.8283]}, "method": {"name": "r²SCAN supercell at one k-point, searched from several starting structures in PBEsol, corrected for its size, and set against HSE06's band edges", "program": "VASP 6.6.1, with our DFT code for the band edges and the permittivity, and pydefect 0.10.1 for the correction", "known_error": "Twenty donors' levels were 0.15 eV from measured ones on average, but the seven deeper than 0.1 eV were 0.4 off and the worst 1.4; formation energies were 0.5 eV off for Schottky and Frenkel pairs, nearly all in halides, and a like calculation of neutral oxygen vacancies was 0.8 eV off."}, "notes": ["Charges from +1 to −1 were calculated, in a supercell of 96 atoms whose images lie 10.4 Å apart. There, at one mean-value k-point, away from Γ, VASP relaxed nine defect structures with PBEsol, and then, with r²SCAN, the best at each charge that the defect held. A relaxation stops, often at its first step in the second functional, once it is predicted to gain under 4 meV more in the first or 8 meV in the second, and that gain is counted. One that runs out of steps may have up to 50 meV left. The size correction (after Kumagai and Oba) uses a static permittivity of 12.3 to 14.2 by axis. Of two sites it is on the one that is lowest at a charge of +1, by 0.49 eV in PBEsol. Its other charges were started only there, and on another site its levels may differ.", "The remaining notes are on the crystal's structure and ground state.", "The gap in r²SCAN is typically 20 to 30% too narrow, by our tests."], "caution": "Some of these results are doubtful; see the notes after them.", "values": {"host_band_gap_eV": 4.97, "stable_charges": [1, 0], "transition_levels": [{"charges": "+1/0", "above_valence_band_eV": 4.94, "below_conduction_band_eV": 0.02, "kind": "shallow donor"}], "formation_energy_with_fermi_level_at_valence_band_top_eV": {"+1": -0.35, "0": 4.59}, "formation_energy_with_fermi_level_in_mid_gap_eV": 2.13, "growth_for_these_energies": {"favours_the_defect": "most", "chemical_potentials_from_elements_at_0_K_eV": {"Cl": -2.07, "O": -3.27}, "in_equilibrium_with": ["the phases into which the crystal would decompose, in its place", "elemental Zn", "solid ZnO from the Materials Project", "solid ZnCl₂ from the Materials Project"]}}, "structure": {"cell": {"a": 2.991, "c": 7.307}, "sites": [["Mg", "2d", "1/3", "2/3", 0.3341], ["Zn", "1a", 0, 0, 0], ["O", "1b", 0, 0, 0.5], ["O", "2d", "1/3", "2/3", 0.8283]], "relaxed_in": "r²SCAN", "starting_structure": "a calculated one from the Materials Project"}, "ground_state": {"method": "r²SCAN", "program": "our DFT code", "energy_above_hull_meV_per_atom": 34, "magnetic_order": "none"}, "notes_on_the_results": {"notes": ["Aligned by the mean electrostatic potential, HSE06's valence-band top lies 0.92 eV below r²SCAN's, and its conduction-band bottom 0.17 eV above r²SCAN's, whose gap is 3.88 eV with the supercell's settings. Unless it is said below, a deep level stays put while those edges move, so its depth changes by that edge's shift.", "The level (+1/0) is shallow: no deeper state of its electron was found by a search that began in PBEsol, and a hydrogen-like model with a calculated band mass of 0.34 free-electron masses binds it by roughly 0.025 eV.", "At a charge of +1, it has 3 Zn at 2.33 Å and 3 Mg at 2.34 Å, where O had 3 Mg at 2.10 Å and 3 Zn at 2.13 Å.", "These energies put the crystal 34 meV per atom above its competing phases of other formulas, so it is taken as level with them, which narrows the chemical potentials' range or fixes them.", "At a charge of −1 the extra electrons spread widely from each of the search's usual starting structures that settled in PBEsol, whose conduction band lies too low. So three distorted starting structures were relaxed again at a k-point where that band lies 0.61 eV higher. None gave a settled structure with those electrons localised in the gap. A DX centre isn't ruled out.", "Cl₂ and O₂ are taken as no richer than at 1000 K and 1 bar, and all else is at 0 K. With the Fermi level less than 0.35 eV above the valence-band top its energy is below zero, so it would form until it had pushed the Fermi level back.", "Only the nearest neighbours are listed, so longer bonds may be left out. HSE06 often makes so wide a gap too narrow, by a few tenths of an eV or, in the widest, by over 2 eV, so levels may lie further from one edge or both than is given, and one just inside the true gap may be missed. The edges' error also passes into the formation energies of charged states, and of those with a shallow or localised carrier.", "The remaining notes are on the crystal's structure and ground state.", "Learned potentials relaxed some other structures of this formula and put them higher, and DFT didn't calculate them, so one may still be lower."]}, "run_times": {"this_property": ["Our DFT code, r²SCAN single point (6 atoms, 243 k-points): 3 s on 4 vCPUs (AMD EPYC 9R45).", "Our DFT code, HSE06 single point with band energies (6 atoms, 147 k-points, bands at 3 k-points): 15 s on 16 vCPUs (AMD EPYC).", "Our DFT code, r²SCAN single point with band energies (6 atoms, 400 k-points, bands at 4 k-points): 3 s on 4 vCPUs (AMD EPYC 9R45).", "Our DFT code, r²SCAN DFPT Γ-point phonons, permittivity and Born charges with their ground state (6 atoms, 243 k-points, further k-points of its own for the field's response): 12 s on 4 vCPUs (AMD EPYC 9R45).", "pydefect, finite-size charge corrections, 11 runs: 2 to 3 s each on 4 vCPUs (AMD EPYC), summing to 31 s.", "Its runs, timed or not, include those on the perfect crystal, and any on an element, but not those behind its hull of competing phases."]}}